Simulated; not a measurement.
{"material": "amorphous Fe₄₆Ni₃₀P₂₄", "nominal_atomic_percent": {"Fe": 46.0, "Ni": 30.0, "P": 24.0}, "how_its_cells_were_made": "The learned potential PET-OMat-S 1.0 cooled 4 melts of about 100 atoms (starting temperature 1500 to 1600 K) at 17 to 18 K/ps, with its pressure corrected to DFT's, to 45% of their starting temperature, and then to 300 K in a few ps. VASP, in r²SCAN at one k-point, with collinear spin from a ferromagnetic start, then relaxed each glass's atoms and volume at 0 K. So fast a quench leaves more disorder than a real glass has, and the composition may really crystallise or unmix.", "cell": "Number 3 of 4. One cell's values scatter about the glass's.", "atoms_in_the_cell": {"Fe": 46, "Ni": 30, "P": 24}, "structure": {"method": "A learned potential's quench, relaxed in r²SCAN by VASP.", "cubic_cell_side_angstrom": 10.453, "positions_angstrom": {"Fe": [[6.59, 7.23, 4.21], [5.15, 3.64, 1.6], [1.43, 5.04, 7.91], [8.54, 7.65, 6.1], [7.7, 4.64, 0.68], [3.1, 9.69, 3.57], [9.9, 5.12, 1.47], [4.17, 3.07, 8.07], [7.61, 4.85, 3.13], [0.68, 8.2, 7.51], [0.86, 0.24, 7.92], [7.87, 7.04, 1.96], [5.05, 10.16, 9.66], [0.89, 9.53, 2.06], [0.28, 7.11, 2.8], [2.05, 2.48, 9.21], [10.19, 0.97, 3.48], [5.68, 4.36, 9.58], [0.35, 6.66, 5.41], [9.66, 8.34, 0.79], [1.75, 1.02, 4.95], [1.43, 9.05, 10.1], [6.32, 1.84, 8.73], [8.19, 2.77, 4.75], [5.38, 8.29, 1.4], [7.12, 2.08, 0.6], [6.44, 6.94, 10.03], [0.08, 6.76, 9.42], [10.07, 4.19, 6.37], [4.49, 1.94, 10.35], [8.74, 1.3, 8.98], [0.97, 0.98, 0.37], [2.87, 7.95, 1.69], [2.4, 6.94, 9.24], [4.19, 1.61, 3.1], [9.6, 4.58, 9.0], [4.51, 6.13, 8.2], [2.67, 2.78, 1.35], [10.01, 4.76, 3.85], [8.4, 8.02, 8.65], [7.95, 5.24, 5.55], [1.69, 2.88, 6.7], [4.59, 6.13, 5.24], [4.51, 8.5, 5.8], [5.66, 0.41, 1.58], [6.08, 1.23, 4.76]], "Ni": [[10.35, 9.69, 5.49], [8.72, 2.84, 2.29], [9.18, 0.43, 1.09], [4.06, 6.02, 0.44], [3.25, 10.41, 1.13], [9.82, 1.62, 6.3], [7.37, 9.86, 10.27], [2.63, 6.91, 6.7], [2.23, 9.3, 5.99], [5.7, 3.9, 4.27], [1.39, 4.66, 10.42], [5.23, 0.33, 7.05], [9.89, 2.85, 0.17], [0.6, 3.01, 2.42], [5.85, 8.33, 8.04], [2.53, 7.05, 4.17], [6.9, 9.38, 5.95], [5.81, 9.56, 3.67], [7.77, 0.64, 3.07], [7.49, 5.71, 8.06], [9.03, 8.96, 3.48], [3.88, 2.76, 5.48], [2.01, 4.66, 4.93], [7.95, 3.28, 7.2], [5.7, 4.55, 6.71], [4.42, 5.79, 2.87], [3.28, 9.03, 8.14], [2.99, 0.99, 7.22], [1.93, 5.14, 2.46], [8.99, 9.92, 7.34]], "P": [[7.0, 10.19, 8.13], [1.13, 8.7, 4.13], [4.44, 7.89, 3.49], [3.98, 0.37, 5.27], [1.28, 6.69, 0.86], [1.92, 1.04, 2.57], [8.43, 0.24, 5.13], [3.51, 3.87, 3.42], [6.58, 2.44, 2.87], [0.02, 2.65, 8.23], [6.32, 6.84, 6.53], [7.46, 9.25, 1.92], [3.37, 4.73, 6.67], [8.85, 6.75, 3.96], [2.86, 0.39, 9.4], [6.04, 5.83, 1.48], [9.78, 9.81, 9.53], [4.39, 7.96, 9.77], [0.43, 2.88, 4.72], [3.48, 4.07, 10.08], [7.71, 3.47, 9.32], [9.68, 6.2, 7.39], [6.04, 2.44, 6.55], [8.57, 6.47, 10.33]]}}, "density": {"method": "The volume that VASP's r²SCAN gave after the learned potential's quench.", "known_error": "Against 31 measured amorphous metals it was 3% high on average, and its root-mean-square error in a change was 9%.", "g_per_cm3": 7.38}}